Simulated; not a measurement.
{"step": "Al(N(CH3)2)3Cl* → Al(N(CH3)2)2Cl* + N(CH3)2*", "face": "Ni₂Al₃(10-11)", "about": "Part of a network of reactions for the thermal atomic layer deposition of Ni2Al3 on itself. The slab was cut from the crystal at rev-vdW-DF2's lattice (a = 4.023, c = 4.895 Å), and is 8.5 Å thick, with its lowest 56% of atoms held and Al outermost. In rev-vdW-DF2 it had the lowest surface energy of 27 endings of 9 low-index faces that aren't polar, each in its smallest cell, at chemical potentials midway between those of the film's equilibria with its two neighbouring solids. In rev-vdW-DF2's tests of this slab with Cl, CO and an adatom, a finer k-mesh than the energies' moved an energy of adsorption by up to 0.01 eV (0.9%), a wider cell (where the site was the same) by 0.01 eV (0.9%), and more held layers by 0.04 eV (2.9%), where the percentages are of those energies' mean size.", "method": "Plane-wave PAW DFT in our DFT code. rev-vdW-DF2 made the structures and vibrations, from starts that learned potentials proposed, and r²SCAN+rVV10, optB88-vdW and RPBE are single points on those structures. optB88-vdW is close kin to rev-vdW-DF2, so their agreement shows little, and RPBE has no dispersion, so it binds large fragments too weakly. A star marks what is adsorbed. Each fragment is alone in its cell on a clean face, where a film that grows is crowded and rough. Energies are electronic, with no zero-point energy unless they say so. The slab is Al96Ni48, with its lowest 80 atoms held, in a cell of 1.93 nm² by 27.5 Å, with a dipole correction. Its k-mesh is 2×2 shifted for structures and 3×3 for energies, which are extrapolated from a Gaussian smearing of 0.2 eV. Each energy had a search for lower electronic states. rev-vdW-DF2's also tested for a magnet, and the other methods have spin only where it found one. Wavenumbers are with the slab held still, so by the reduced mass the stretch of a bond to one of its atoms is too low, by up to about half where that atom is much the lighter. Reactants and products are each at their lowest found, and apart, from runs that aren't among those timed here. Atoms count as bonded within 1.22 times the sum of their covalent radii plus 0.1 Å, and hollows of different stacking aren't told apart.", "search": "The learned potential PET-MAD began 18 scans and 40 guesses with the bonds half made, and refined the lowest, which it also tried at 24 other places. Another learned potential climbed from 32 copies of the lowest tops. DFT tried 1 of the lowest paths, and a lower one may exist. Moves between sites and conformers are taken to be faster than the step. One calculator jumped between all these structures, which is the likely cause of any warning on its trajectory's energy.", "known_errors": ["Against 15 barriers of small molecules on Ru, Rh, Ir and NiAl, derived from measurements (three are those of functionals that match molecular beams, one of them RPBE), the mean absolute error was 0.41 eV (46% of the mean size) in rev-vdW-DF2, 0.50 (55%) in r²SCAN+rVV10, 0.35 (39%) in optB88-vdW and 0.16 (18%) in RPBE. On average rev-vdW-DF2 put the 7 from the gas 0.56 eV (77%) too low, the 5 splittings on the surface 0.29 eV (31%) too low and the 3 recombinations 0.28 eV (22%) too high. In rev-vdW-DF2, 29 differences between them of over 0.2 eV (0.87 on average) were 58% off, and 86% had the right sign. So rev-vdW-DF2 missed our pass mark (0.2 eV and 25%, with differences under 50% off and 85% right in sign). RPBE met it. Trends between faces are barely tested. No measured case had a halogen, a precursor or a large ligand, or was on Mo or a silicide.", "In all 26 whole reactions that were checked against tabulated enthalpies (of metal halides, carbonyls and RuO₄), all four methods put the way from the gaseous precursor to the film too far uphill, by a mean 1.6 to 1.9 eV a molecule (47% to 57% of the mean size). Their spread doesn't show this error, and how it's shared among the steps is unknown.", "A random 162 steps were searched again on PET-MAD alone, about three times as hard and from another seed. In rev-vdW-DF2 its top was over 0.1 eV lower (about 14% of a typical barrier) in 24, and that much higher in 11. Only 10 of the lower ones were converged saddles that lead to the products, and those were at most 0.5 eV lower.", "As a test of the program alone, VASP made r²SCAN+rVV10 single points on the same structures for 1099 steps of smaller fragments without spin. Its barriers differed from our DFT code's by a mean 0.004 eV (0.6% of their mean size), and by at most 0.03."], "outcome": "The top is a saddle that was converged on DFT's forces, with a negative curvature along its mode. DFT relaxations from its two sides gave the structures before and after it. Those could stop at 0.05 eV/Å, so either may be a shelf and no true minimum.", "top_above_the_reactants_eV": {"rev-vdW-DF2": 0.57, "r²SCAN+rVV10": 0.61, "optB88-vdW": 0.61, "RPBE": 0.53, "range": "0.08 eV, 14% of their mean size (0.04 eV without RPBE)"}, "reaction_energy_eV": {"rev-vdW-DF2": -0.97, "r²SCAN+rVV10": -0.93, "optB88-vdW": -0.96, "RPBE": -1.36, "range": "0.43 eV, 41% of their mean size (0.04 eV without RPBE)", "signs": "agree"}, "rates": {"about": "By transition-state theory, at kT/h over the highest in free energy of the top and the two sides, with no tunnelling, diffusion or count of equivalent paths. Where two fragments meet, a constant is per site, and is to be multiplied by both coverages. The adsorbate's atoms vibrate harmonically on a rigid slab, with imaginary modes and those under 50 cm⁻¹ raised to that, which understates the entropy of what is loosely bound.", "°C": [200, 300, 400], "forward": {"rev-vdW-DF2_zero_point_change_to_the_top_eV": -0.09, "rev-vdW-DF2_prefactor_over_the_top_at_300_°C_per_s": "1.5e+13", "log10_rate_constant_per_s": {"rev-vdW-DF2": [7.9, 8.9, 9.6], "r²SCAN+rVV10": [7.5, 8.5, 9.3], "optB88-vdW": [7.5, 8.5, 9.3], "RPBE": [8.4, 9.3, 9.9], "range": [0.9, 0.8, 0.6], "range_without_RPBE": [0.4, 0.4, 0.3]}}, "backward": {"rev-vdW-DF2_zero_point_change_to_the_top_eV": -0.02, "rev-vdW-DF2_prefactor_over_the_top_at_300_°C_per_s": "3.3e+12", "log10_rate_constant_per_s": {"rev-vdW-DF2": [-3.8, -0.9, 1.1], "r²SCAN+rVV10": [-3.7, -0.9, 1.1], "optB88-vdW": [-4.0, -1.1, 0.9], "RPBE": [-7.5, -4.0, -1.5], "range": [3.8, 3.1, 2.6], "range_without_RPBE": [0.3, 0.2, 0.2]}}}, "in_rev-vdW-DF2": {"apart": {"Al(N(CH3)2)3Cl*": "Al to 1 Al; N to 1 Al (×3)", "Al(N(CH3)2)2Cl*": "Al to 3 Al; N to 1 Al (×2)", "N(CH3)2*": "N to 2 Al"}, "along_the_path": {"before": {"eV_against_the_top_on_the_structures_mesh": -0.45, "parting_Al1–N24_Å": 1.99, "bonded": "Al to 3 Al; N to 1 Al (×3)"}, "top": {"eV_against_the_top_on_the_structures_mesh": 0.0, "parting_Al1–N24_Å": 2.97, "bonded": "Al to 4 Al; N to 1 Al (×3)"}, "after": {"eV_against_the_top_on_the_structures_mesh": -0.68, "parting_Al1–N24_Å": 3.75, "bonded": "Al to 4 Al; N to 1 Al (×2); N to 2 Al"}}, "at_the_top": {"bonds_to_the_slab_Å": {"Al1–Al(s)": [2.86, 2.9, 2.94, 3.11], "N6–Al(s)": [2.05], "N15–Al(s)": [2.01], "N24–Al(s)": [1.9]}, "own_bonds_Å": {"Al1–N6": 1.97, "C2–N6": 1.48, "N6–C7": 1.48, "Al1–N15": 2.01, "C11–N15": 1.48, "N15–C16": 1.49, "C20–N24": 1.46, "N24–C25": 1.46, "Al1–Cl29": 2.17}, "bader_charge_e": -1.81, "bader_charges_e": {"Al1": 1.7, "C2": 0.29, "N6": -1.51, "C7": 0.29, "C11": 0.3, "N15": -1.5, "C16": 0.27, "C20": 0.33, "N24": -1.38, "C25": 0.31, "Cl29": -0.81}, "work_function_eV": {"clean": 3.88, "with_it": 3.74}, "largest_move_of_a_slab_atom_Å": 0.52, "wavenumbers_cm-1": "96i 63 72 76 90 111 145 148 164 167 181 193 208 209 220 237 245 251 262 265 271 289 309 323 333 366 390 433 453 483 496 509 547 877 895 919 1003 1012 1030 1064 1067 1071 1078 1094 1101 1118 1126 1131 1187 1195 1205 1370 1378 1379 1396 1400 1405 1407 1410 1414 1419 1424 1426 1429 1434 1442 1447 1452 1467 2789 2830 2842 2873 2888 2899 2907 2917 2921 2942 2950 2953 2959 2962 2982 3001 3028 3093", "structure_Å": "Al1 0.00 0.00 2.34; C2 0.86 2.75 2.85; H3 0.01 3.19 2.32; H4 0.60 2.59 3.91; H5 1.70 3.48 2.80; N6 1.28 1.48 2.21; C7 2.59 1.15 2.81; H8 3.29 2.00 2.68; H9 3.03 0.28 2.31; H10 2.49 0.93 3.88; C11 -2.24 2.02 2.99; H12 -1.82 2.93 2.55; H13 -1.93 1.95 4.04; H14 -3.34 2.13 2.95; N15 -1.83 0.81 2.23; C16 -2.74 -0.26 2.71; H17 -2.45 -1.25 2.30; H18 -2.71 -0.33 3.81; H19 -3.79 -0.06 2.40; C20 3.36 -2.06 2.82; H21 4.09 -1.37 2.36; H22 3.22 -1.74 3.87; H23 3.85 -3.06 2.84; N24 2.10 -2.09 2.10; C25 1.26 -3.13 2.70; H26 1.67 -4.15 2.52; H27 1.19 -2.99 3.79; H28 0.24 -3.10 2.29; Cl29 0.06 -0.58 4.44; Al(s) -0.78 -1.57 -0.02; Al(s) 1.25 1.46 0.16; Al(s) -1.66 1.01 0.24; Al(s) 1.90 -1.43 0.33"}}, "notes": ["Whatever has over nine atoms other than H is in a wider cell than the rest. Each energy is taken against its own cell's clean slab."], "run_times": ["a search for a fragment's poses with the learned potential PET-MAD (173 atoms): 1,578 s on 16 vCPUs (Intel Xeon).", "a search for a step's saddles with the learned potential PET-MAD (173 atoms): 2,385 s on 16 vCPUs (Intel Xeon).", "rev-vdW-DF2 search for a saddle and its ends in our DFT code, with the learned potential PET-MAD choosing the steps (173 atoms): 1,126 s on 16 vCPUs (AMD EPYC).", "rev-vdW-DF2 relaxation of a slab in our DFT code (144 atoms): 128 s on 16 vCPUs (Intel Xeon).", "rev-vdW-DF2 single point on a slab in our DFT code, with a search for lower electronic states, 2 runs (144 atoms): 99 to 707 s each on 16 vCPUs (AMD EPYC, Intel Xeon).", "r²SCAN+rVV10 single point on a slab in our DFT code, with a search for lower electronic states, 2 runs (144 to 173 atoms): 380 to 521 s each on 16 vCPUs (AMD EPYC, Intel Xeon).", "optB88-vdW single point on a slab in our DFT code, with a search for lower electronic states, 2 runs (144 to 173 atoms): 102 to 203 s each on 16 vCPUs (AMD EPYC, Intel Xeon).", "RPBE single point on a slab in our DFT code, with a search for lower electronic states, 2 runs (144 to 173 atoms): 76 to 111 s each on 16 vCPUs (AMD EPYC).", "searches for saddles and their ends with a learned potential, and not DFT (173 atoms): 20 s on one shared H100.", "a run of our DFT code that needed more memory (173 atoms): 374 s on 16 vCPUs (AMD EPYC).", "rev-vdW-DF2 single point on a slab in our DFT code, with a search for lower electronic states (173 atoms): 453 s on 32 vCPUs (Intel Xeon).", "rev-vdW-DF2 force constants of an adsorbate by finite differences in our DFT code, 5 runs (173 atoms): 1,023 to 1,516 s each on 16 vCPUs (AMD EPYC, Intel Xeon)."]}